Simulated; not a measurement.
{"formula": "Ge(SeO3)2", "space_group": "P2_1/c", "property": "point defect", "of": {"defect": "Ge vacancy"}, "method": {"name": "HSE06 supercell at one k-point, with the atoms held where r²SCAN left them after a search in PBEsol, and corrected for its size", "program": "VASP 6.6.1, with our DFT code for the band gap and the permittivities, and pydefect 0.10.1 for the correction", "known_error": "This sort of defect wasn't checked systematically, but donors' levels deeper than 0.1 eV were 0.3 eV from measured ones on average, and anion vacancies' 0.5 eV; it binds localised holes less deeply than our study in r²SCAN, by up to 2 eV in the widest gaps."}, "notes": ["Charges from +4 to −4 were calculated, in a supercell of 72 atoms whose images lie 10.1 Å apart. There, at one mean-value k-point, away from Γ, VASP relaxed 78 defect structures with PBEsol, and then, with r²SCAN, the best at each charge that the defect held. A relaxation stops, often at its first step in the second functional, once it is predicted to gain under 4 meV more in the first or 8 meV in the second, and that gain is counted. One that runs out of steps may have up to 50 meV left. The size correction (after Kumagai and Oba) uses a static permittivity of 6.4 to 8.9 by axis.", "Only the nearest neighbours are listed, so longer bonds may be left out.", "The remaining notes are on the crystal's structure and ground state.", "The gap in r²SCAN is typically 20 to 30% too narrow, by our tests."], "caution": "Some of these results are doubtful; see the notes after them.", "structure": {"cell": {"a": 5.067, "b": 6.879, "c": 8.83, "beta": 124.1}, "sites": [["Ge", "2a", 0, 0, 0], ["Se", "4e", 0.3106, 0.1727, 0.7964], ["O", "4e", 0.1951, 0.0891, 0.242], ["O", "4e", 0.2882, 0.7128, 0.5872], ["O", "4e", 0.2839, 0.1604, 0.9828]], "relaxed_in": "r²SCAN", "starting_structure": "a calculated one from the Materials Project"}, "values": {"host_band_gap_eV": 5.83, "stable_charges": [2, 1, 0, -2, -4], "transition_levels": [{"charges": "+2/+1", "above_valence_band_eV": 0.9, "below_conduction_band_eV": 4.93}, {"charges": "+1/0", "above_valence_band_eV": 1.31, "below_conduction_band_eV": 4.52}, {"charges": "0/-2", "above_valence_band_eV": 2.59, "below_conduction_band_eV": 3.24}, {"charges": "-2/-4", "above_valence_band_eV": 3.36, "below_conduction_band_eV": 2.47}]}, "ground_state": {"method": "r²SCAN", "program": "our DFT code", "energy_above_hull_meV_per_atom": 0, "magnetic_order": "none"}, "notes_on_the_results": {"notes": ["VASP then ran HSE06 on nine of the defect's structures and on the perfect cell, with the atoms held. Those are the states that were stable in r²SCAN or might become so, and the hybrid hasn't tested any other charge. The valence-band top is the perfect cell's highest level, moved by r²SCAN's step from its k-point to the true top, and the gap of 5.8 eV is HSE06's by our DFT code.", "As the Fermi level rises through the gap, the defect's charge goes from +2 to +1, then 0, then −2, then −4. (+2/+1) lies 0.90 eV above the valence-band top and 4.93 eV below the conduction-band bottom. (+1/0) lies 1.31 eV above the valence-band top and 4.52 eV below the conduction-band bottom. (0/−2) lies 2.59 eV above the valence-band top and 3.24 eV below the conduction-band bottom. It takes more than one electron at once (negative U), and there the charge −1 lies 0.62 eV higher. (−2/−4) lies 3.36 eV above the valence-band top and 2.47 eV below the conduction-band bottom. It takes more than one electron at once (negative U), and there the charge −3 lies 0.21 eV higher.", "Counting from the valence-band top, the study from r²SCAN's energies, in the same gap, has (+4/+3) at 0.04 eV; (+3/+2) at 0.17 eV; (+2/+1) at 0.82 eV; (+1/0) at 1.39 eV; (0/−2) at 2.47 eV; (−2/−3) unsettled at 2.81 eV; (−3/−4) at 3.81 eV. That study's energy at a charge of −3 isn't plain r²SCAN's, whose self-interaction tends to spread a carrier. The trapped hole's energy is taken from its orbital, as calculated in the same structure without that carrier.", "At a charge of −4, its 6 nearest O (at first 1.89 Å away) move by 0.3 to 0.5 Å outwards. At a charge of −2, one O atom nearby moves 1.0 Å, and then has 1 O at 1.42 Å, while 2 other O atoms move 0.7 to 0.8 Å. At a charge of 0, one O atom nearby moves 1.8 Å away from the site, and then has 1 Se at 1.70 Å, while 2 other O atoms move 1.0 to 1.1 Å, and two O have formed a bond of 1.44 Å. At a charge of +1, with one unpaired electron and 89% of the atoms' spin on two O, one O atom nearby moves 1.8 Å away from the site, and then has 2 Se at 1.70 to 2.06 Å, while 2 other O atoms move 1.1 to 1.2 Å, and two O have formed a bond of 1.44 Å. At a charge of +2, one O atom nearby moves 1.6 Å, and then has 2 O at 1.41 to 1.46 Å, while one other O atom moves 1.5 Å.", "At a charge of +3, HSE06 leaves a force of 1.4 eV/Å, net of any in the perfect cell, on an atom of a localised state that misses being stable by 0.41 eV, so that state might gain up to some tenths of an eV by relaxing. With self-interaction taken out, the study in r²SCAN traps a hole 3.81 eV from the valence-band top, at a charge of −3. Methods can differ by half an eV or more on such a carrier, even on one structure.", "At a charge of +4 at least one starting structure didn't settle, or rearranged the whole cell, and is left out. At a charge of −2 or above, the vacancy's holes can bond the anions around it in many ways. So further starting structures brought those anions together, or moved one towards the empty site. The most promising new structures, if any, were also relaxed in r²SCAN, and count where it finds them clearly lower. A still lower one isn't ruled out.", "HSE06 often makes so wide a gap too narrow, by a few tenths of an eV or, in the widest, by over 2 eV, so levels may lie further from one edge or both than is given, and one just inside the true gap may be missed."]}, "run_times": {"this_property": ["Our DFT code, r²SCAN single point (18 atoms, 40 k-points): 8 s on 4 vCPUs (AMD EPYC).", "Our DFT code, HSE06 single point with band energies (18 atoms, 24 k-points, bands at 5 k-points): 74 s on 16 vCPUs (AMD EPYC).", "Our DFT code, r²SCAN single point with band energies (18 atoms, 72 k-points, bands at 4 k-points): 12 s on 4 vCPUs (AMD EPYC).", "Our DFT code, r²SCAN DFPT Γ-point phonons, permittivity and Born charges with their ground state (18 atoms, 40 k-points, further k-points of its own for the field's response): 30 s on 16 vCPUs (AMD EPYC).", "pydefect, finite-size charge corrections, 92 runs: 2 to 5 s each on 4 vCPUs, summing to 4.3 min.", "Its runs, timed or not, include those on the perfect crystal, and the semilocal search for the defect's structures."]}}